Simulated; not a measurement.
{"formula": "Ta4Nb3Rh", "space_group": "P4/mmm", "property": "optical response and colour of a metal", "method": {"name": "r²SCAN", "program": "dft", "known_error": "In our tests on 21 metals, its reflectance near 633 nm missed the measured one by 4 percentage points in the median, but by 19 to 28 in copper, TiN and AuAl₂, and in an earlier test by 38 in VN."}, "notes": ["The spectrum is that of independent particles, without local fields or spin–orbit coupling. The free electrons' damping isn't calculated, but taken as 0.1 eV. The transitions between bands are smeared by 0.1 eV, and their lifetimes, which would smooth peaks and dips, are left out.", "A reflectance is a flat surface's at normal incidence, and the colour is that of its mirror reflection in daylight. They and ε are means over polarisations. The film is free-standing and has that mean ε, and the sunlight is AM1.5G. The sphere is far smaller than the wavelength, and a value for a range is a mean over photon energy.", "The lowest plasmon is taken as the first energy at which ε₁ rises through zero with an ε₂ under 2, or under 5 if that zero is sharp. The strongest peak of energy loss can lie far higher. Over 8 eV ε₁ often grazes zero, so the plasmon can be many eV wide, and another zero could have counted. Its energy hasn't been tested against measurement."], "structure": {"cell": {"a": 3.27, "c": 13.046}, "sites": [["Ta", "2g", 0, 0, 0.13], ["Ta", "2g", 0, 0, 0.3807], ["Nb", "1c", 0.5, 0.5, 0], ["Nb", "2h", 0.5, 0.5, 0.2547], ["Rh", "1d", 0.5, 0.5, 0.5]], "relaxed_in": "r²SCAN", "starting_structure": "a calculated one from the Alexandria database"}, "values": {"unscreened_plasma_energy_of_free_electrons_eV": 5.88, "least_unscreened_plasma_energy_over_polarisations_eV": 4.46, "polarisation_of_plasmon_and_onset": "across c", "lowest_plasmon_eV": 21.82, "interband_onset_eV": null, "reflectance_percent": {"450 nm": 50, "550 nm": 60, "633 nm": 67, "650 nm": 68}, "permittivity_at_633_nm": {"ε1": -12, "ε2": 20}, "interband_ε2": {"0.5 eV": 107, "0.75 eV": 64, "1 eV": 53, "1.25 eV": 47, "1.5 eV": 33, "2 eV": 19, "3 eV": 14, "5 eV": 17}, "plasmonic_quality_−ε1/ε2_at_633_nm": 0.58, "colour_CIELAB": {"L*": 82, "a*": 2, "b*": 10, "C*": 10}, "sunlight_absorbed_by_an_opaque_piece_percent": 32, "daylight_through_a_10_nm_film_percent": 24, "width_of_hyperbolic_range_eV": 0.0, "absorption_of_a_small_sphere_in_water_um2_per_um3": {"400 to 700 nm": 16, "700 to 1350 nm": 3.1}, "mean_interband_ε2_from_800_to_2500_nm": 57}, "ground_state": {"method": "r²SCAN", "program": "dft", "energy_above_hull_meV_per_atom": 56, "magnetic_order": "none"}, "notes_on_the_results": {"notes": ["The free electrons' plasma energy is 5.88 eV (6.5 across c and 4.5 along c). The plasmon is given for light polarised across c, where the crystal conducts best. That polarisation's ε₁ first rises through zero at 3.03 eV, but with an ε₂ of 14 that is too damped to count as a plasmon. The lowest zero that is sharp, or has little loss, is the plasmon at 21.82 eV.", "Up to 8 eV, the mean ε₂ of the transitions between bands has a local peak of 17 at 5.0 eV. For light polarised across c, the ε₂ of the transitions between bands is already over 1 at 0.3 eV, the lowest energy that is looked at, so no onset is given. A clear window, in which it stays under 1 just above the plasmon, is looked for only where the plasmon lies under 5 eV.", "The absorption of a small sphere of it in water has no strong, clear peak between 0.5 and 5 eV. The sphere's plasmon needs ε₁ near −3.5 and a small ε₂.", "From 2.57 eV to 3.03 eV, ε₁ is negative for one polarisation and positive for another, and that is the widest of several such stretches. But to count as hyperbolic it has to be larger in size than ε₂ in both, and no such range is 0.05 eV wide. Within that stretch it comes nearest at 2.85 eV, where ε is −1.4 + 14i across c and 1.4 + 15i along c."]}, "run_times": {"this_property": ["r²SCAN single point with independent-particle optics (8 atoms, 484 k-points, 242-point k-mesh for the optics, 139 bands, k·p interpolation between the k-points): 84 s on 4 vCPUs (AMD EPYC)."]}}